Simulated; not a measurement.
{"formula": "LaNiPdSn2", "space_group": "P4/nmm", "property": "orbital make-up of the electronic states", "method": {"name": "r²SCAN, with Löwdin's projections of the states", "program": "our DFT code", "known_error": "In our tests on 61 crystals, our DFT code and VASP agreed within 0.05 eV on a centre and 1 point on a share nine times in ten, but another choice of orbitals often changes a share by 10 to 60% of itself, and typically moves a centre by 0.1 eV, or by 0.3 for an early metal's d and 0.7 for a metal's p."}, "notes": ["Our DFT code projects the states on free atoms' orbitals, made orthogonal by Löwdin's method, and our own script averages over energy, so counts and shares are approximate.", "A shell's centre is the mean energy of the middle 80% of its filled states, over all its element's atoms, and its marks are the means around their 10% and 90% points. Its count includes its share of the bonds, so a formally empty shell has one too.", "Energies are from the Fermi level, and states are counted down to −12 eV, or −17 for La 5d, Sn 5s and Sn 5p. A shell may have gaps between its marks, so its centre is a mean and needn't be a level. Weight in a distant band can pull a mark far out, and the centre too.", "Densities of states are of both spins, and are converged to about 5%, except beside narrow peaks and in dips. Those at the Fermi level are averaged over about 0.1 eV, so beside a steep edge they take in its tail.", "The rest of the states lies in shells that aren't named, such as most elements' outer s, or in no orbital, as between the atoms. Most metals' empty p shells aren't projected on, so their neighbours' counts and shares take in part of that weight.", "The d shell of La is wide enough to take in part of the neighbours' states, so its weight in the filled states and at the Fermi level can be too high.", "The f shell of La is empty in the free atom, so its count is mixed in from other states, and its weight in the filled states and at the Fermi level depends much on the projection.", "These states are calculated without spin–orbit coupling, which would split Sn 5p."], "structure": {"origin_choice": 2, "cell": {"a": 4.51, "c": 10.638}, "sites": [["La", "2c", 0.25, 0.25, 0.2344], ["Ni", "2a", 0.75, 0.25, 0], ["Pd", "2c", 0.25, 0.25, 0.6393], ["Sn", "2b", 0.75, 0.25, 0.5], ["Sn", "2c", 0.25, 0.25, 0.8886]], "relaxed_in": "r²SCAN", "starting_structure": "a calculated one from the Open Quantum Materials Database"}, "values": {"filled_shells": {"La 5d": {"electrons_per_atom": 2.1, "centre_eV": -2.26, "lower_mark_eV": -6.7, "upper_mark_eV": -0.3}, "La 4f": {"electrons_per_atom": 0.2, "centre_eV": -1.65, "lower_mark_eV": -4.5, "upper_mark_eV": -0.2}, "Ni 3d": {"electrons_per_atom": 8.9, "centre_eV": -1.62, "lower_mark_eV": -2.6, "upper_mark_eV": -0.7}, "Pd 4d": {"electrons_per_atom": 9.3, "centre_eV": -3.49, "lower_mark_eV": -4.7, "upper_mark_eV": -2.0}, "Sn 5s": {"electrons_per_atom": 1.4, "centre_eV": -7.72, "lower_mark_eV": -9.5, "upper_mark_eV": -3.0}, "Sn 5p": {"electrons_per_atom": 2.8, "centre_eV": -2.9, "lower_mark_eV": -5.7, "upper_mark_eV": -0.6}}, "states_at_the_fermi_level_per_eV_per_atom": 0.6, "mean_states_per_eV_per_atom_in_ranges_from_the_fermi_level": {"−1.5 to 0 eV": 0.99, "−0.3 to 0 eV": 0.66, "0 to 0.3 eV": 0.53, "0 to 1.5 eV": 0.42}, "shares_at_the_fermi_level_percent": {"Sn 5p": 28, "La 5d": 28, "Ni 3d": 26, "Pd 4d": 7, "Sn 5s": 3, "La 4f": 3, "the rest": 6}, "states_at_the_fermi_level_per_eV_per_atom_of_its_element": {"La 5d": 0.83, "La 4f": 0.088, "Ni 3d": 0.78, "Pd 4d": 0.21, "Sn 5s": 0.048, "Sn 5p": 0.42}}, "ground_state": {"method": "r²SCAN", "program": "our DFT code", "energy_above_hull_meV_per_atom": 30, "magnetic_order": "none"}, "notes_on_the_results": {"notes": ["Within 1.5 eV of the Fermi level the density of states, per eV and atom and averaged over about 0.1 eV, is highest (2.17) at −1.45 eV. It stays above half of that from −1.73 to −1.18 eV, which reaches beyond those 1.5 eV. Within 1.5 eV of the Fermi level it is lowest (0.27) at +1.15 eV.", "The remaining notes are on the crystal's structure and ground state.", "The crystal lies 30 meV per atom above another structure of this formula, one built by analogy with a form of LaNiCuSn₂, in space group P4/nmm too but with its atoms arranged differently."]}, "run_times": {"this_property": ["Our DFT code, r²SCAN single point with density of states (10 atoms, 256 k-points, 1,575-point k-mesh for the density of states): 69 s on 16 vCPUs (Intel Xeon)."]}}